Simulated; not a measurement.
{"series": "The ions of Ge(NEt2)X3, in the gas", "what_changes": "the ligand X", "about": "These values are gathered from the members' own records, and the series may have further members that aren't given here. A pair of members is compared in the methods that have both. The methods disagree on it if two put it in opposite orders, each by more than any stated margin, and it's otherwise too close to tell if one is within that margin. Signs are counted likewise. A percentage is null where the mean size is within the margin. Agreement between methods doesn't show that they're right.", "quantities": [{"quantity": "the vertical ionisation energy, in eV", "methods_and_checks": ["Single points in PySCF, in a triple-zeta basis with diffuse functions (quadruple zeta for CCSD(T)), on ωB97X-D3(BJ) structures, with a shared spin–orbit shift and, unless the value is vertical, zero-point energy. A member may never have been made. The check that follows covers only the members that are marked as within it. On 58 measured vertical ionisation energies of main-group molecules (all closed-shell, and mostly halides, hydrides and organics), ωB97M-V is off by a mean of 0.14 eV (1.3%), which passes the limit of 3% that was set beforehand, as do its trends."], "members": [{"member": "GeH3(NEt2) (X = H)", "ωB97M-V": 8.05, "PBE0-D3(BJ)": 7.87, "r²SCAN-D4": 7.78, "B2GP-PLYP-D3(BJ)": 8.04, "CCSD(T)": 8.12}, {"member": "GeMe3(NEt2) (X = Me)", "ωB97M-V": 7.53, "PBE0-D3(BJ)": 7.32, "r²SCAN-D4": 7.2, "B2GP-PLYP-D3(BJ)": 7.5}, {"member": "GeCl3(NEt2) (X = Cl)", "ωB97M-V": 8.9, "PBE0-D3(BJ)": 8.72, "r²SCAN-D4": 8.6, "B2GP-PLYP-D3(BJ)": 8.9}], "agreement": {"margin": 0.05, "all methods": {"on_each_member's_sign": {"agree": 3, "disagree": 0}, "on_each_pair's_order": {"agree": 3, "disagree": 0}}, "PBE0-D3(BJ) against ωB97M-V": {"on_each_member's_sign": {"agree": 3, "disagree": 0}, "on_each_pair's_order": {"agree": 3, "disagree": 0}, "mean_difference": -0.19, "mean_absolute_difference_as_percent_of_the_mean_size": 2.3, "mean_absolute_difference_in_changes_between_members_as_percent_of_their_mean_size": 2.2}, "r²SCAN-D4 against ωB97M-V": {"on_each_member's_sign": {"agree": 3, "disagree": 0}, "on_each_pair's_order": {"agree": 3, "disagree": 0}, "mean_difference": -0.3, "mean_absolute_difference_as_percent_of_the_mean_size": 3.7, "mean_absolute_difference_in_changes_between_members_as_percent_of_their_mean_size": 4.4}, "B2GP-PLYP-D3(BJ) against ωB97M-V": {"on_each_member's_sign": {"agree": 3, "disagree": 0}, "on_each_pair's_order": {"agree": 3, "disagree": 0}, "mean_difference": -0.0133, "mean_absolute_difference_as_percent_of_the_mean_size": 0.2, "mean_absolute_difference_in_changes_between_members_as_percent_of_their_mean_size": 2.2}}}, {"quantity": "the adiabatic ionisation energy, in eV", "methods_and_checks": ["Single points in PySCF, in a triple-zeta basis with diffuse functions (quadruple zeta for CCSD(T)), on ωB97X-D3(BJ) structures, with a shared spin–orbit shift and, unless the value is vertical, zero-point energy. A member may never have been made. Each ion has the lowest form that any start reached. Other isomers weren't searched for, and may lie lower. The check that follows covers only the members that are marked as within it. On 34 measured adiabatic ionisation energies of main-group molecules (mostly small hydrides, halides and alkyls, and none of Ga, In, Sn or Zn), ωB97M-V is off by a mean of 0.16 eV (1.6%), which passes the limit of 3% that was set beforehand, as do its trends."], "members": [{"member": "GeH3(NEt2) (X = H)", "ωB97M-V": 7.51, "PBE0-D3(BJ)": 7.35, "r²SCAN-D4": 7.27, "B2GP-PLYP-D3(BJ)": 7.5, "CCSD(T)": 7.6}, {"member": "GeMe3(NEt2) (X = Me)", "ωB97M-V": 7.07, "PBE0-D3(BJ)": 6.89, "r²SCAN-D4": 6.8, "B2GP-PLYP-D3(BJ)": 7.05}, {"member": "GeCl3(NEt2) (X = Cl)", "note": "In ωB97M-V the form found of GeCl3(NEt2)⁺ lies 0.13 eV above GeCl3 and NEt2⁺ (rearranged), so it's at best metastable, and a loose complex of those would be lower.", "ωB97M-V": 8.24, "PBE0-D3(BJ)": 8.09, "r²SCAN-D4": 7.98, "B2GP-PLYP-D3(BJ)": 8.24}], "agreement": {"margin": 0.05, "all methods": {"on_each_member's_sign": {"agree": 3, "disagree": 0}, "on_each_pair's_order": {"agree": 3, "disagree": 0}}, "PBE0-D3(BJ) against ωB97M-V": {"on_each_member's_sign": {"agree": 3, "disagree": 0}, "on_each_pair's_order": {"agree": 3, "disagree": 0}, "mean_difference": -0.163, "mean_absolute_difference_as_percent_of_the_mean_size": 2.1, "mean_absolute_difference_in_changes_between_members_as_percent_of_their_mean_size": 2.6}, "r²SCAN-D4 against ωB97M-V": {"on_each_member's_sign": {"agree": 3, "disagree": 0}, "on_each_pair's_order": {"agree": 3, "disagree": 0}, "mean_difference": -0.257, "mean_absolute_difference_as_percent_of_the_mean_size": 3.4, "mean_absolute_difference_in_changes_between_members_as_percent_of_their_mean_size": 2.6}, "B2GP-PLYP-D3(BJ) against ωB97M-V": {"on_each_member's_sign": {"agree": 3, "disagree": 0}, "on_each_pair's_order": {"agree": 3, "disagree": 0}, "mean_difference": -0.01, "mean_absolute_difference_as_percent_of_the_mean_size": 0.1, "mean_absolute_difference_in_changes_between_members_as_percent_of_their_mean_size": 1.7}}}, {"quantity": "the peak of the total cross section for ionisation by electrons, in Å²", "methods_and_checks": ["The binary-encounter-Bethe (BEB) model, on PySCF's Hartree–Fock orbitals with its threshold moved to DFT's ionisation energy, or on G₀W₀'s levels from ωB97X-D3(BJ). Both have core potentials beyond Ne. On 13 measured peak cross sections of main-group molecules (etchants, CO2 and halides of Si, Ga, Ge and Sn), BEB on Hartree–Fock's levels is off by a mean of 1.54 Å² (20.6%), and it misses the limits that were set beforehand (20% in values, 50% in their differences, and 85% of those with the right sign). On those 13, BEB on G₀W₀'s levels is off by 22.7%, and misses the limits too. On 7 more (alcohols, oxides of nitrogen and C2H2), which are too few to judge, the two are off by 12.5% and 20.6%, or 16.1% and 19.5% with a rough value for SiMe4."], "members": [{"member": "GeH3(NEt2) (X = H)", "BEB on Hartree–Fock's levels": 17.3, "BEB on G₀W₀'s levels": 19.0}, {"member": "GeMe3(NEt2) (X = Me)", "BEB on Hartree–Fock's levels": 25.2, "BEB on G₀W₀'s levels": 28.1}, {"member": "GeCl3(NEt2) (X = Cl)", "BEB on Hartree–Fock's levels": 23.8, "BEB on G₀W₀'s levels": 26.8}], "agreement": {"BEB on G₀W₀'s levels against BEB on Hartree–Fock's levels": {"on_each_member's_sign": {"agree": 3, "disagree": 0}, "on_each_pair's_order": {"agree": 3, "disagree": 0}, "mean_difference": 2.53, "mean_absolute_difference_as_percent_of_the_mean_size": 11.5, "mean_absolute_difference_in_changes_between_members_as_percent_of_their_mean_size": 16.5}}}, {"quantity": "the mean static electronic polarisability, in Å³", "methods_and_checks": ["ωB97M-V without its VV10 term, in PySCF, with all electrons in x2c-TZVPPall and diffuse functions. The polarisability is the electronic part alone, from the dipole in small static fields. The check that follows covers only the members that are marked as within it. On 16 measured polarisabilities (of hydrides, halides, three metallocenes and OsO4), ωB97M-V is off by a mean of 0.31 Å³ (3.6%), which passes the limit of 6% that was set beforehand, as do its trends."], "members": [{"member": "GeH3(NEt2) (X = H)", "ωB97M-V": 13.6}, {"member": "GeMe3(NEt2) (X = Me)", "ωB97M-V": 18.9}, {"member": "GeCl3(NEt2) (X = Cl)", "ωB97M-V": 19.0}]}]}